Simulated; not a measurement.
{"formula": "CrN", "space_group": "Fm-3m", "property": "an insulator's band gap by Slater's half-occupation idea, a semilocal stand-in for GW", "method": {"name": "the DFT-1/2 method, starting from the crystal as relaxed in r²SCAN", "program": "VASP 6.6.1; Quantum ESPRESSO 7.5 for the free atoms' tabulated potentials", "in_general": "Ferreira, Marques and Teles's method (2008) adds to PBEsol the change in an atom's potential on losing half an electron, cut off to give the widest gap. It is self-consistent, without spin–orbit coupling. Quantum ESPRESSO's atomic code gives that change in the potential, and VASP the levels. Our own scripts trim the change, add it to the PAW data, choose the shells and radii, and find the band edges."}, "caution": "Some of these results are doubtful; see the notes after them.", "structure": {"cell": {"a": 4.142}, "sites": [["Cr", "4a", 0, 0, 0], ["N", "4b", 0.5, 0.5, 0.5]], "relaxed_in": "r²SCAN", "starting_structure": "a measured one from the Crystallography Open Database"}, "values": {"band_gap_in_PBEsol-1/2_in_eV": null, "excess_of_the_least_direct_gap_over_the_band_gap_in_PBEsol-1/2_in_eV": null}, "notes_on_the_results": {"notes": ["Band gap in PBEsol-1/2, by VASP, on the structure and in the magnetic order that r²SCAN gave: not settled, since it ended without a gap, and its open shell may be in other orbitals than the ground state's: it began from free atoms.", "Moments within atomic spheres in PBEsol-1/2: Cr 2.26 μB (r²SCAN has 2.33).", "The method is poor for magnets. In our tests the gaps of Fe₂O₃, MnO and NiO lay 0.6, 1.6 and 3.3 eV under the measured ones, Cr₂O₃'s wasn't widened, and CoO's and EuO's stayed closed. Both spins have the same correction here, but Doumont, Tran and Blaha (2019) did little better on the first five with one that depends on the spin."], "on_the_method": {"caveats": ["The method is poor for magnets. In our tests the gaps of Fe₂O₃, MnO and NiO lay 0.6, 1.6 and 3.3 eV under the measured ones, Cr₂O₃'s wasn't widened, and CoO's and EuO's stayed closed. Both spins have the same correction here, but Doumont, Tran and Blaha (2019) did little better on the first five with one that depends on the spin."]}}, "run_times": {"this_calculation": ["VASP, PBEsol-1/2 ground state and band-edge search, with the coarser runs that choose the correction (8 atoms, 240 k-points, spin-polarised): 46 min on 16 vCPUs (AMD EPYC)."]}}